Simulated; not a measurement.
{"formula": "Ag5AuIn2", "space_group": "Pbam", "property": "Mössbauer parameters", "of": {"nucleus": "197Au"}, "method": {"name": "r²SCAN", "program": "dft", "known_error": "Those of linear gold(I) were 11 to 38% too small, and those of square-planar gold(III) up to 1.9 mm/s off, most of all where the measured one is near zero."}, "notes": ["Spin–orbit coupling is left out, which can move the gradients at and beside Au and In. In our tests it moved some heavy elements' by next to nothing, and Bi's in Bi₂Se₃ by over half."], "values": {"sites": {"Au": {"isomer_shift_mm_per_s": null, "quadrupole_splitting_mm_per_s": -0.8, "Vzz_1e21_V_per_m2": -6.97, "asymmetry": 0.72, "Vzz_axis": "at 89° to its shortest bond (to In)"}}}, "structure": {"cell": {"a": 6.026, "b": 12.05, "c": 4.043}, "sites": [["Ag", "2a", 0, 0, 0], ["Ag", "4g", 0.0121, 0.2506, 0], ["Ag", "4h", 0.2373, 0.8722, 0.5], ["Au", "2c", 0, 0.5, 0], ["In", "4h", 0.24, 0.6224, 0.5]], "relaxed_in": "r²SCAN", "starting_structure": "a calculated one from the Alexandria database"}, "ground_state": {"method": "r²SCAN", "program": "dft", "energy_above_hull_meV_per_atom": 41, "magnetic_order": "none"}, "notes_on_the_results": {"notes": ["The parameters are for atoms at rest. Velocities are for the γ ray of 77.3 keV. The splitting has the sign of eQVzz, for the ground level's tabulated quadrupole moment Q of +547 mb (Stone, IAEA, INDC(NDS)-0833, 2021).", "At Au the isomer shift comes out as +1.82 mm/s.", "At Au, a coarser mesh of k-points changes the quadrupole splitting by 0.07 mm/s.", "By Löwdin's projections in the DFT code, Au's d orbitals hold 9.72 electrons, and dxy + dx²−y² − (dxz + dyz)/2 − dz² is −0.07, with z along the axis of Vzz. These counts move charge from anions to cations, so they compare only between sites with like neighbours, and to about 0.03 electron. A positive imbalance makes Vzz more positive, but uneven p orbitals, which aren't counted, often outweigh it.", "The isomer shift is against a source in Pt, from the density at the nucleus by a straight line that is fitted to the measured shifts of 12 sites. It misses those by nearly a fifth of their range, so the shift isn't given as a value."]}, "run_times": {"this_property": ["r²SCAN single point with electric field gradients (16 atoms, 640 k-points): 83 s on 4 vCPUs (Intel Xeon).", "r²SCAN single point with electric field gradients on a coarser k-mesh as a check (16 atoms, 288 k-points): 60 s on 4 vCPUs (Intel Xeon).", "r²SCAN single point (16 atoms, 288 k-points): 53 s on 16 vCPUs (Intel Xeon).", "Together these used 24 vCPU-minutes."]}}